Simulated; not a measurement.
{"fragment": "star-C4", "formula": "C4", "abbreviations": {"star-C4": "three bare carbon atoms around a fourth, C4"}, "face": "NbSi₂(10-12)", "about": "Part of a survey of atoms and small clusters of C, B, Si and P, some with N or O, which a precursor or co-reactant might leave in the thermal atomic layer deposition of NbSi2 on itself. The slab was cut from the crystal at rev-vdW-DF2's lattice (a = 4.810, c = 6.607 Å), and is 7.6 Å thick, with its lowest 52% of atoms held and Si outermost. In rev-vdW-DF2 it had the lowest surface energy, by only 1 to 3%, of 24 endings of 6 low-index faces that aren't polar, each in its smallest cell, at chemical potentials midway between those of the film's equilibria with its two neighbouring solids. In rev-vdW-DF2's tests of this slab with Cl, CO and an adatom, a finer k-mesh than the energies' moved an energy of adsorption by up to 0.006 eV (0.5%), a wider cell (where the site was the same) by 0.01 eV (1.0%), and more held layers by 0.03 eV (2.5%), where the percentages are of those energies' mean size.", "method": "Plane-wave PAW DFT. rev-vdW-DF2 made the structures and vibrations, from starts that learned potentials proposed, and r²SCAN+rVV10, optB88-vdW and RPBE are single points on those structures. optB88-vdW is close kin to rev-vdW-DF2, so their agreement shows little, and RPBE has no dispersion, so it binds large fragments too weakly. A star marks what is adsorbed. Each fragment is alone in its cell on a clean face, where a film that grows is crowded and rough. Energies are electronic, with no zero-point energy unless they say so. The slab is Nb27Si60, with its lowest 45 atoms held, in a cell of 1.53 nm² by 22.5 Å, with a dipole correction. Its k-mesh is 2×2 shifted for structures and 3×3 shifted for energies, which are extrapolated from a Gaussian smearing of 0.2 eV. Each energy had a search for lower electronic states. rev-vdW-DF2's also tested for a magnet, and the other methods have spin only where it found one. Free molecules and solids were relaxed in rev-vdW-DF2 too, in cells and meshes of their own, and each method has one cutoff for them and the slab. Atoms count as bonded within 1.22 times the sum of their covalent radii plus 0.1 Å, and hollows of different stacking aren't told apart. Wavenumbers are with the slab held still, so by the reduced mass the stretch of a bond to one of its atoms is too low, by up to about half where that atom is much the lighter.", "search": "The learned potential PET-MAD relaxed 112 starts, which were made by docking it at random sites. It then tried 64 changes to the lowest. Another learned potential relaxed 144 more starts. DFT relaxed 3 of the proposed structures.", "known_errors": ["Against 9 binding energies of H, O and small molecules on Ru, Rh and Ir, derived from measurements, the mean absolute error was 0.33 eV (29% of the mean size) in rev-vdW-DF2, 0.49 (43%) in r²SCAN+rVV10, 0.33 (29%) in optB88-vdW and 0.29 (25%) in RPBE. In rev-vdW-DF2, all of them were too strong. RPBE's error is mostly that of NH₃ and two alkanes, which it binds too weakly or not at all. In rev-vdW-DF2, 7 differences between them of over 0.2 eV (0.61 on average) were 25% off, and 100% had the right sign. So rev-vdW-DF2 missed our pass mark (0.2 eV and 25%, with differences under 50% off and 85% right in sign). Trends between faces are barely tested. No measured case had a halogen, a precursor or a large ligand, or was on Mo or a compound.", "No measured case had B, Si, P, a bare cluster or a C–C scission, and the error in an energy of formation grows with each atom.", "A random 75 early fragments were searched again, about three times as hard and from another seed. In rev-vdW-DF2 that found a state over 0.1 eV lower (3% of a mean formation energy) in 6 of them, by at most 0.8 eV. The larger ones among them had had about 50 to 65 starts on PET-MAD, where later ones have 112."], "first_starts_that_became_something_else_on_PET-MAD": {"CCCC*": 36, "cyclo[C(C)CC]*": 15}, "formation_energy_eV": {"reaction": "4 CH4(g) → star-C4* + 8 H2(g)", "rev-vdW-DF2": 5.86, "r²SCAN+rVV10": 6.57, "optB88-vdW": 5.87, "RPBE": 7.19, "range": "1.33 eV, 21% of their mean size (0.71 eV without RPBE)", "signs": "agree"}, "formation_energy_per_atom_eV": {"rev-vdW-DF2": 1.47, "r²SCAN+rVV10": 1.64, "optB88-vdW": 1.47, "RPBE": 1.8}, "in_rev-vdW-DF2": {"bonded": "C to 1 Nb and 2 Si (×2); C to 1 Nb; C to 2 Nb and 1 Si", "bonds_to_the_slab_Å": {"C1–Si(s)": [1.82, 1.9], "C1–Nb(s)": [2.38], "C2–Nb(s)": [2.2], "C3–Si(s)": [1.8, 1.92], "C3–Nb(s)": [2.37], "C4–Si(s)": [1.83], "C4–Nb(s)": [2.22, 2.35]}, "own_bonds_Å": {"C1–C2": 1.5, "C2–C3": 1.47, "C2–C4": 1.44}, "bader_charge_e": -4.49, "bader_charges_e": {"C1": -1.61, "C2": -0.04, "C3": -1.57, "C4": -1.27}, "work_function_eV": {"clean": 4.98, "with_it": 4.97}, "d_band_centre_of_the_bonded_atoms_when_clean_eV": 0.6, "largest_move_of_a_slab_atom_Å": 0.53, "wavenumbers_cm-1": "382 399 427 471 516 587 675 710 780 1031 1088 1225", "poses_and_their_eV_above_it_on_the_structures_mesh": [["C to 1 Nb and 2 Si (×2); C to 1 Nb; C to 2 Nb and 1 Si", 0.0], ["C to 2 Nb and 2 Si; C to 1 Nb; C to 1 Nb and 2 Si; C to 2 Nb and 1 Si", 0.26], ["C to 1 Nb and 2 Si; C to 2 Nb; C to 1 Nb and 1 Si; C to 2 Nb and 1 Si", 0.6]], "structure_Å": "C1 0.00 0.00 0.41; C2 1.45 0.30 0.62; C3 1.50 1.74 0.32; C4 2.49 -0.61 0.21; Nb(s) 1.27 0.32 -1.57; Si(s) -1.18 -0.99 -0.56; Si(s) -0.41 1.84 0.21; Si(s) 2.40 3.00 -0.60; Nb(s) 4.28 -0.82 -1.08; Si(s) 1.94 -2.30 -0.24"}, "run_times": ["a search for a fragment's poses with the learned potential PET-MAD (91 atoms): 553 s on 16 vCPUs (Intel Xeon).", "relaxations with a learned potential, and not DFT (91 atoms): 25 s on one shared H100.", "rev-vdW-DF2 relaxation of a slab, 4 runs (87 to 91 atoms): 33 to 393 s each on 16 vCPUs (AMD EPYC, Intel Xeon).", "rev-vdW-DF2 single point on a slab, with a search for lower electronic states, 3 runs (87 to 91 atoms): 16 to 344 s each on 16 vCPUs (AMD EPYC, Intel Xeon).", "r²SCAN+rVV10 single point on a slab, with a search for lower electronic states, 2 runs (87 to 91 atoms): 100 to 126 s each on 16 vCPUs (AMD EPYC).", "optB88-vdW single point on a slab, with a search for lower electronic states, 2 runs (87 to 91 atoms): 36 to 109 s each on 16 vCPUs (AMD EPYC, Intel Xeon).", "RPBE single point on a slab, with a search for lower electronic states, 2 runs (87 to 91 atoms): 31 to 114 s each on 16 vCPUs (AMD EPYC, Intel Xeon).", "rev-vdW-DF2 force constants of an adsorbate by finite differences in the DFT code (91 atoms): 657 s on 16 vCPUs (Intel Xeon)."]}